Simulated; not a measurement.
{"material": "amorphous Al₂Ti₂O₇ on Ge", "family": "amorphous insulators on silicon, germanium and other cubic channels", "design": {"channel": "Ge", "host": "Ti", "guest": "Al", "share": 0.5, "nitrogen": 0}, "what": "one periodic stack of amorphous Al₂Ti₂O₇ and Ge(001), with two interfaces", "formula": "Al24Ti24Ge88O100", "method": "A stack is periodic, with two abrupt interfaces on Ge(001), and has no native oxide, interlayer, hydrogen or fixed charge. The insulator has just enough extra anions to take the electrons of the faces' cut bonds. The insulator was melted and quenched between the faces by the learned potential PET-MAD, with every mass set to 25 u, under restraints that keep the channel whole, its back bonds free of anions, the anions apart and the film unpolarised. Then r²SCAN relaxed it for up to about eight steps at one k-point, with the channel's inner planes held, and lined up the two sides by the potentials at their atoms. The insulator's edges are medians over 6 cells of the glass alone, which PET-MAD quenched and r²SCAN relaxed. They are from PBE0 with 1/ε∞ of exact exchange, in one snapshot of PET-MAD's zero-point and 300 K vibrations. The channel's edges are HSE06's at r²SCAN's lattice, with the valence edge raised as spin–orbit coupling raises r²SCAN's. The code is our DFT code, but for the channel's lattice and spin–orbit shift and the glass's ε∞, which are VASP's.", "check_against_measurements": {"summary": "This method failed its check, against internal photoemission from one group on 12 channels and photoemission from seven groups on silicon. Between channels, a change in the insulator's conduction edge over the channel's valence edge was 0.68 eV off (root mean square), where 0.5 was allowed and predicting no change gives 0.70. A change of insulator was 0.69 eV off for electrons, against 0.64, and 0.87 for holes, against 0.92. Without silica, both were about twice as far off as predicting no change. Against internal photoemission, the conduction edges of insulators other than silica lay 0.5 eV too low on silicon, on average, and 0.5 eV too high on germanium. Barriers for holes were 0.7 eV too high on average, and Al₂O₃'s and HfO₂'s on silicon 0.9 to 2.3 eV too high. Nine of the alloy channels weren't compared, SiGe among them. The channel's gap, which the barrier for electrons subtracts, is unchecked, as are the density, the permittivity and the bonds.", "properties": {}}, "caveats": ["The potential feels no long-range field, and it sets where the ions near the interface end up, and so the interface's dipole. Melting eight pairs again in r²SCAN moved their mean barriers by up to 0.7 eV, and the standard errors leave that out.", "A stack has a gap if r²SCAN gives it over 0.3 eV at its one k-point. The others are averaged in, and the mean is unsound if they are the majority.", "By our own rule, a cell is partly crystallised if its cations' strongest Bragg peak is over half a perfect crystal's. Glassy ones have 0.15 to 0.4 of it, and some lie between.", "The hybrid's gaps of these glasses can miss those of real films by about 2 eV either way. Silica's is 9.9 eV against a measured 8.9 (Afanas'ev and Stesmans, 2000)."], "against_photoemission": "This very pair wasn't compared. In the check's Al₂O₃ on Ge, the insulator's conduction edge over the channel's valence edge is 0.58 eV above one group's measured value, and the barrier for holes is 0.48 eV above what follows from that group's gap of the insulator. This design may miss by another amount.", "this_stack": {"electron_barrier_ev": 1.805, "hole_barrier_ev": 3.147, "r2scan_gap_at_one_k_point_ev": 0.888}, "mean_of_all_stacks": {"electron_barrier_ev": 1.716, "hole_barrier_ev": 3.236, "percent_with_a_gap": 100.0}, "partly_crystallised": false, "strongest_bragg_peak_of_the_cations": 0.324, "mean_atom_of_the_channel_faces": {"bonds_to_insulator_anions": 2.0, "bonds_to_insulator_cations": 0.062, "bonds_along_the_face": 0.0, "share_with_under_four_bonds": 0.0}, "largest_force_left_ev_angstrom": 0.113, "quench_ps": 13.8, "structure_from_learned_potential": {"lattice_angstrom": [[11.361, 0.0, 0.0], [0.0, 11.361, 0.0], [0.0, 0.0, 31.248]], "sites_fractional": [["Ge", 0.0213, 0.0417, 0.4567], ["Ge", 0.2389, 0.238, 0.4512], ["Ge", 0.0142, 0.519, 0.4474], ["Ge", 0.2219, 0.7243, 0.4597], ["Ge", 0.5249, 0.0283, 0.453], ["Ge", 0.7455, 0.2444, 0.4466], ["Ge", 0.5286, 0.5321, 0.4587], ["Ge", 0.7371, 0.7432, 0.4541], ["Ge", 0.1297, 0.3786, 0.4066], ["Ge", 0.3731, 0.1198, 0.4081], ["Ge", 0.1244, 0.8787, 0.4154], ["Ge", 0.3734, 0.6296, 0.4134], ["Ge", 0.6239, 0.3882, 0.4096], ["Ge", 0.8869, 0.1336, 0.4047], ["Ge", 0.6235, 0.877, 0.4095], ["Ge", 0.873, 0.6341, 0.4075], ["Ge", 0.0068, 0.2574, 0.3611], ["Ge", 0.2476, 0.9954, 0.3649], ["Ge", 0.0018, 0.7585, 0.3651], ["Ge", 0.2581, 0.5032, 0.3643], ["Ge", 0.4988, 0.2537, 0.3651], ["Ge", 0.7535, 0.0001, 0.3643], ["Ge", 0.4985, 0.7512, 0.3654], ["Ge", 0.7523, 0.5042, 0.3635], ["Ge", 0.125, 0.125, 0.3181], ["Ge", 0.375, 0.375, 0.3181], ["Ge", 0.125, 0.625, 0.3181], ["Ge", 0.375, 0.875, 0.3181], ["Ge", 0.625, 0.125, 0.3181], ["Ge", 0.875, 0.375, 0.3181], ["Ge", 0.625, 0.625, 0.3181], ["Ge", 0.875, 0.875, 0.3181], ["Ge", 0.0, 0.0, 0.2727], ["Ge", 0.25, 0.25, 0.2727], ["Ge", 0.0, 0.5, 0.2727], ["Ge", 0.25, 0.75, 0.2727], ["Ge", 0.5, 0.0, 0.2727], ["Ge", 0.75, 0.25, 0.2727], ["Ge", 0.5, 0.5, 0.2727], ["Ge", 0.75, 0.75, 0.2727], ["Ge", 0.125, 0.375, 0.2272], ["Ge", 0.375, 0.125, 0.2272], ["Ge", 0.125, 0.875, 0.2272], ["Ge", 0.375, 0.625, 0.2272], ["Ge", 0.625, 0.375, 0.2272], ["Ge", 0.875, 0.125, 0.2272], ["Ge", 0.625, 0.875, 0.2272], ["Ge", 0.875, 0.625, 0.2272], ["Ge", 0.0, 0.25, 0.1818], ["Ge", 0.25, 0.0, 0.1818], ["Ge", 0.0, 0.75, 0.1818], ["Ge", 0.25, 0.5, 0.1818], ["Ge", 0.5, 0.25, 0.1818], ["Ge", 0.75, 0.0, 0.1818], ["Ge", 0.5, 0.75, 0.1818], ["Ge", 0.75, 0.5, 0.1818], ["Ge", 0.125, 0.125, 0.1363], ["Ge", 0.375, 0.375, 0.1363], ["Ge", 0.125, 0.625, 0.1363], ["Ge", 0.375, 0.875, 0.1363], ["Ge", 0.625, 0.125, 0.1363], ["Ge", 0.875, 0.375, 0.1363], ["Ge", 0.625, 0.625, 0.1363], ["Ge", 0.875, 0.875, 0.1363], ["Ge", 0.9984, 0.0031, 0.0895], ["Ge", 0.2486, 0.2516, 0.0904], ["Ge", 0.0013, 0.5011, 0.0873], ["Ge", 0.2555, 0.7429, 0.0912], ["Ge", 0.5054, 0.9915, 0.0899], ["Ge", 0.756, 0.2474, 0.0892], ["Ge", 0.5005, 0.4972, 0.0922], ["Ge", 0.7511, 0.7495, 0.088], ["Ge", 0.133, 0.3786, 0.042], ["Ge", 0.3731, 0.1166, 0.0505], ["Ge", 0.1276, 0.8682, 0.0501], ["Ge", 0.3821, 0.6191, 0.0452], ["Ge", 0.6197, 0.3688, 0.0486], ["Ge", 0.8796, 0.1286, 0.0389], ["Ge", 0.6221, 0.8665, 0.0391], ["Ge", 0.8737, 0.625, 0.0403], ["Ge", 0.0365, 0.2365, 0.9951], ["Ge", 0.2673, 0.9741, 0.0061], ["Ge", 0.9865, 0.7844, 0.0013], ["Ge", 0.2587, 0.5083, 0.9953], ["Ge", 0.4949, 0.2364, 0.0058], ["Ge", 0.7592, 0.9868, 0.9932], ["Ge", 0.5079, 0.7195, 0.9932], ["Ge", 0.7162, 0.5107, 0.0025], ["O", 0.5409, 0.2526, 0.5495], ["O", 0.0224, 0.8287, 0.865], ["O", 0.3484, 0.7944, 0.78], ["O", 0.9435, 0.0331, 0.5041], ["Ti", 0.2481, 0.3136, 0.8372], ["Al", 0.0511, 0.9184, 0.6002], ["O", 0.1426, 0.4245, 0.8379], ["O", 0.8062, 0.3906, 0.7127], ["O", 0.3073, 0.4669, 0.7165], ["O", 0.6379, 0.1325, 0.4423], ["O", 0.6648, 0.6201, 0.7161], ["Ti", 0.7885, 0.8473, 0.553], ["O", 0.443, 0.7144, 0.9386], ["Al", 0.2862, 0.0193, 0.5908], ["O", 0.3968, 0.8893, 0.9868], ["O", 0.5599, 0.4991, 0.5886], ["Al", 0.1166, 0.8832, 0.9088], ["O", 0.6173, 0.7113, 0.6278], ["O", 0.3789, 0.3196, 0.9821], ["Al", 0.0182, 0.1063, 0.8522], ["Ti", 0.3822, 0.8981, 0.9266], ["O", 0.7003, 0.7674, 0.8939], ["O", 0.1599, 0.1623, 0.9753], ["O", 0.16, 0.6218, 0.9795], ["O", 0.1088, 0.037, 0.8913], ["O", 0.1802, 0.2956, 0.5563], ["Ti", 0.1595, 0.4712, 0.7032], ["O", 0.5702, 0.7323, 0.8209], ["Al", 0.379, 0.6564, 0.8063], ["Al", 0.4498, 0.5197, 0.7188], ["Ti", 0.367, 0.1724, 0.7539], ["Al", 0.4844, 0.0399, 0.6524], ["O", 0.1337, 0.0414, 0.5744], ["O", 0.7867, 0.7381, 0.7838], ["O", 0.1286, 0.1973, 0.8293], ["Ti", 0.6468, 0.6405, 0.7779], ["O", 0.9487, 0.1844, 0.7378], ["O", 0.5163, 0.0192, 0.5968], ["Ti", 0.1697, 0.7391, 0.7535], ["O", 0.5601, 0.417, 0.6986], ["Ti", 0.1672, 0.4473, 0.5871], ["Al", 0.0679, 0.6309, 0.935], ["O", 0.3458, 0.8821, 0.5796], ["O", 0.7953, 0.9094, 0.8362], ["O", 0.4435, 0.6489, 0.6867], ["O", 0.3776, 0.0691, 0.9172], ["O", 0.0005, 0.0549, 0.7985], ["O", 0.894, 0.9067, 0.9965], ["O", 0.6203, 0.6141, 0.9786], ["Ti", 0.5405, 0.4019, 0.862], ["O", 0.2427, 0.5818, 0.5644], ["O", 0.0101, 0.4574, 0.5693], ["O", 0.1306, 0.1497, 0.4837], ["Al", 0.5338, 0.2615, 0.7016], ["Ti", 0.5083, 0.8422, 0.5965], ["O", 0.7517, 0.4409, 0.554], ["Al", 0.843, 0.1273, 0.5296], ["Ti", 0.7053, 0.5929, 0.5987], ["Al", 0.8712, 0.0817, 0.7691], ["O", 0.4197, 0.1532, 0.8165], ["O", 0.6103, 0.0871, 0.8742], ["O", 0.8021, 0.6941, 0.5707], ["Al", 0.5186, 0.1446, 0.9145], ["Al", 0.2604, 0.7522, 0.5635], ["Ti", 0.6851, 0.9335, 0.8862], ["O", 0.8045, 0.9591, 0.7461], ["Al", 0.9164, 0.3359, 0.7413], ["O", 0.5436, 0.2081, 0.7553], ["O", 0.4951, 0.3017, 0.9072], ["O", 0.3917, 0.4051, 0.8428], ["O", 0.4985, 0.4753, 0.5126], ["O", 0.6227, 0.8445, 0.5586], ["Al", 0.0975, 0.1678, 0.5442], ["Ti", 0.4137, 0.5441, 0.564], ["O", 0.9382, 0.4333, 0.4853], ["O", 0.1585, 0.6154, 0.8904], ["O", 0.283, 0.7667, 0.507], ["O", 0.641, 0.2978, 0.836], ["O", 0.1291, 0.7961, 0.5857], ["O", 0.2609, 0.8101, 0.9018], ["Ti", 0.3575, 0.2772, 0.5456], ["O", 0.3215, 0.0396, 0.6467], ["Al", 0.8583, 0.4899, 0.8239], ["Al", 0.3559, 0.3507, 0.9282], ["O", 0.255, 0.2792, 0.7771], ["O", 0.0377, 0.797, 0.7793], ["Ti", 0.9334, 0.7832, 0.8224], ["O", 0.0895, 0.9711, 0.6534], ["Al", 0.8053, 0.2623, 0.8352], ["O", 0.1157, 0.6138, 0.4731], ["O", 0.5101, 0.8834, 0.6592], ["O", 0.4021, 0.0094, 0.7319], ["Ti", 0.7158, 0.8861, 0.7827], ["Ti", 0.1021, 0.193, 0.7686], ["Al", 0.7063, 0.4825, 0.6926], ["O", 0.592, 0.5403, 0.883], ["O", 0.425, 0.6941, 0.5783], ["O", 0.947, 0.5428, 0.9325], ["O", 0.7239, 0.0549, 0.5487], ["O", 0.573, 0.155, 0.6662], ["O", 0.2131, 0.9638, 0.9518], ["O", 0.7197, 0.5247, 0.8024], ["O", 0.1912, 0.0978, 0.7354], ["O", 0.892, 0.3572, 0.7968], ["O", 0.7569, 0.1508, 0.7969], ["Ti", 0.2077, 0.9877, 0.6887], ["Ti", 0.4628, 0.9001, 0.7658], ["O", 0.5865, 0.8187, 0.7405], ["O", 0.3391, 0.1309, 0.5578], ["Ti", 0.5775, 0.1496, 0.8108], ["O", 0.5174, 0.8841, 0.8933], ["O", 0.8092, 0.8214, 0.4943], ["O", 0.5019, 0.0287, 0.5066], ["O", 0.7636, 0.5237, 0.6427], ["Al", 0.574, 0.0905, 0.5513], ["O", 0.3323, 0.3065, 0.4883], ["O", 0.8267, 0.4049, 0.8698], ["O", 0.0341, 0.7824, 0.9451], ["O", 0.9758, 0.2948, 0.9481], ["O", 0.3938, 0.65, 0.8616], ["O", 0.1177, 0.6206, 0.72], ["O", 0.9038, 0.917, 0.5835], ["O", 0.741, 0.9796, 0.9367], ["O", 0.1502, 0.4514, 0.6435], ["O", 0.22, 0.6305, 0.7999], ["O", 0.3191, 0.5022, 0.9383], ["Al", 0.1199, 0.5742, 0.8379], ["O", 0.8939, 0.1777, 0.8683], ["O", 0.5695, 0.1482, 0.9679], ["O", 0.3787, 0.2449, 0.7047], ["O", 0.071, 0.3625, 0.7349], ["O", 0.2533, 0.2623, 0.8998], ["O", 0.4773, 0.5744, 0.7716], ["Al", 0.6054, 0.3928, 0.5494], ["Al", 0.2177, 0.1169, 0.9242], ["Ti", 0.5662, 0.7389, 0.6835], ["O", 0.5761, 0.9771, 0.7989], ["Ti", 0.9006, 0.385, 0.5387], ["O", 0.7522, 0.4143, 0.9602], ["O", 0.2138, 0.8442, 0.7122], ["O", 0.9513, 0.223, 0.5531], ["O", 0.964, 0.6061, 0.8289], ["Al", 0.3092, 0.6503, 0.9081], ["O", 0.6367, 0.6361, 0.4755], ["Ti", 0.8783, 0.4045, 0.9257], ["O", 0.7846, 0.2532, 0.5013], ["O", 0.3506, 0.4021, 0.5855], ["Ti", 0.5622, 0.7005, 0.8809]]}, "structure_after_r2scan": {"lattice_angstrom": [[11.361, 0.0, 0.0], [0.0, 11.361, 0.0], [0.0, 0.0, 31.248]], "sites_fractional": [["Ge", 0.0191, 0.0397, 0.4561], ["Ge", 0.2372, 0.2346, 0.4513], ["Ge", 0.014, 0.5161, 0.4478], ["Ge", 0.2214, 0.7202, 0.4603], ["Ge", 0.5228, 0.0254, 0.453], ["Ge", 0.7422, 0.2405, 0.4468], ["Ge", 0.5278, 0.5311, 0.458], ["Ge", 0.7355, 0.7393, 0.4537], ["Ge", 0.1289, 0.3765, 0.4072], ["Ge", 0.3723, 0.1185, 0.4083], ["Ge", 0.1244, 0.8763, 0.4164], ["Ge", 0.3719, 0.6283, 0.4135], ["Ge", 0.6231, 0.3858, 0.4105], ["Ge", 0.8862, 0.1342, 0.4047], ["Ge", 0.6219, 0.8744, 0.4099], ["Ge", 0.8729, 0.631, 0.408], ["Ge", 0.0066, 0.2566, 0.3606], ["Ge", 0.2464, 0.9941, 0.3646], ["Ge", 0.0013, 0.7569, 0.3649], ["Ge", 0.2569, 0.5017, 0.3639], ["Ge", 0.4981, 0.2526, 0.365], ["Ge", 0.7519, 0.9989, 0.3644], ["Ge", 0.4977, 0.7495, 0.3647], ["Ge", 0.7511, 0.5022, 0.3633], ["Ge", 0.125, 0.125, 0.3181], ["Ge", 0.375, 0.375, 0.3181], ["Ge", 0.125, 0.625, 0.3181], ["Ge", 0.375, 0.875, 0.3181], ["Ge", 0.625, 0.125, 0.3181], ["Ge", 0.875, 0.375, 0.3181], ["Ge", 0.625, 0.625, 0.3181], ["Ge", 0.875, 0.875, 0.3181], ["Ge", 0.0, 0.0, 0.2727], ["Ge", 0.25, 0.25, 0.2727], ["Ge", 0.0, 0.5, 0.2727], ["Ge", 0.25, 0.75, 0.2727], ["Ge", 0.5, 0.0, 0.2727], ["Ge", 0.75, 0.25, 0.2727], ["Ge", 0.5, 0.5, 0.2727], ["Ge", 0.75, 0.75, 0.2727], ["Ge", 0.125, 0.375, 0.2272], ["Ge", 0.375, 0.125, 0.2272], ["Ge", 0.125, 0.875, 0.2272], ["Ge", 0.375, 0.625, 0.2272], ["Ge", 0.625, 0.375, 0.2272], ["Ge", 0.875, 0.125, 0.2272], ["Ge", 0.625, 0.875, 0.2272], ["Ge", 0.875, 0.625, 0.2272], ["Ge", 0.0, 0.25, 0.1818], ["Ge", 0.25, 0.0, 0.1818], ["Ge", 0.0, 0.75, 0.1818], ["Ge", 0.25, 0.5, 0.1818], ["Ge", 0.5, 0.25, 0.1818], ["Ge", 0.75, 0.0, 0.1818], ["Ge", 0.5, 0.75, 0.1818], ["Ge", 0.75, 0.5, 0.1818], ["Ge", 0.125, 0.125, 0.1363], ["Ge", 0.375, 0.375, 0.1363], ["Ge", 0.125, 0.625, 0.1363], ["Ge", 0.375, 0.875, 0.1363], ["Ge", 0.625, 0.125, 0.1363], ["Ge", 0.875, 0.375, 0.1363], ["Ge", 0.625, 0.625, 0.1363], ["Ge", 0.875, 0.875, 0.1363], ["Ge", 0.9946, 0.0055, 0.0902], ["Ge", 0.2486, 0.2517, 0.0916], ["Ge", 0.0004, 0.5017, 0.088], ["Ge", 0.2529, 0.7453, 0.0916], ["Ge", 0.5032, 0.9924, 0.0902], ["Ge", 0.7534, 0.2495, 0.0898], ["Ge", 0.4983, 0.4987, 0.0927], ["Ge", 0.749, 0.7507, 0.088], ["Ge", 0.1324, 0.3774, 0.0435], ["Ge", 0.372, 0.1195, 0.0506], ["Ge", 0.1253, 0.8729, 0.0506], ["Ge", 0.3775, 0.6199, 0.0458], ["Ge", 0.6171, 0.3708, 0.0489], ["Ge", 0.8762, 0.1313, 0.0392], ["Ge", 0.6175, 0.8675, 0.0389], ["Ge", 0.8736, 0.6257, 0.0406], ["Ge", 0.0342, 0.2373, 0.9972], ["Ge", 0.2623, 0.9804, 0.007], ["Ge", 0.9842, 0.786, 0.0029], ["Ge", 0.254, 0.508, 0.9969], ["Ge", 0.4894, 0.2427, 0.0062], ["Ge", 0.7571, 0.9864, 0.9957], ["Ge", 0.5055, 0.7172, 0.9947], ["Ge", 0.7155, 0.5125, 0.0041], ["O", 0.5392, 0.2492, 0.5499], ["O", 0.0155, 0.8289, 0.8661], ["O", 0.3407, 0.7888, 0.7812], ["O", 0.9421, 0.0302, 0.504], ["Ti", 0.2354, 0.3143, 0.8392], ["Al", 0.0469, 0.915, 0.6005], ["O", 0.1262, 0.4222, 0.8411], ["O", 0.795, 0.3896, 0.7152], ["O", 0.2992, 0.4691, 0.7211], ["O", 0.6456, 0.1196, 0.4459], ["O", 0.6576, 0.6182, 0.7172], ["Ti", 0.7846, 0.844, 0.553], ["O", 0.4366, 0.7159, 0.9407], ["Al", 0.2803, 0.0133, 0.5914], ["O", 0.393, 0.8968, 0.9883], ["O", 0.5553, 0.4968, 0.5881], ["Al", 0.1107, 0.8824, 0.9099], ["O", 0.6115, 0.7064, 0.6292], ["O", 0.3715, 0.3257, 0.9832], ["Al", 0.0089, 0.1051, 0.8539], ["Ti", 0.3764, 0.8991, 0.9288], ["O", 0.6946, 0.7678, 0.897], ["O", 0.1565, 0.1584, 0.9778], ["O", 0.1449, 0.6129, 0.9826], ["O", 0.1004, 0.0367, 0.8931], ["O", 0.1778, 0.288, 0.5579], ["Ti", 0.1538, 0.4709, 0.7043], ["O", 0.5729, 0.7363, 0.8227], ["Al", 0.3657, 0.6502, 0.8072], ["Al", 0.4426, 0.5202, 0.7207], ["Ti", 0.3576, 0.1725, 0.7566], ["Al", 0.4813, 0.0368, 0.6516], ["O", 0.1297, 0.0375, 0.5746], ["O", 0.7825, 0.7384, 0.7844], ["O", 0.1217, 0.1928, 0.8309], ["Ti", 0.6409, 0.6414, 0.779], ["O", 0.9393, 0.1858, 0.7399], ["O", 0.5198, 0.014, 0.5974], ["Ti", 0.1623, 0.7371, 0.7539], ["O", 0.5501, 0.4159, 0.7002], ["Ti", 0.1642, 0.4406, 0.5878], ["Al", 0.0608, 0.6293, 0.9364], ["O", 0.3456, 0.8793, 0.5793], ["O", 0.7871, 0.909, 0.8379], ["O", 0.4358, 0.6491, 0.689], ["O", 0.3722, 0.0708, 0.919], ["O", 0.9897, 0.0547, 0.8002], ["O", 0.8899, 0.9053, 0.9955], ["O", 0.6164, 0.6124, 0.9799], ["Ti", 0.5297, 0.4037, 0.8627], ["O", 0.2367, 0.575, 0.565], ["O", 0.0069, 0.4495, 0.5711], ["O", 0.1281, 0.1468, 0.4838], ["Al", 0.5232, 0.26, 0.7033], ["Ti", 0.5052, 0.8372, 0.5969], ["O", 0.7482, 0.4388, 0.5546], ["Al", 0.8389, 0.1229, 0.529], ["Ti", 0.7012, 0.5886, 0.5989], ["Al", 0.8609, 0.0829, 0.7706], ["O", 0.4113, 0.1564, 0.8187], ["O", 0.6033, 0.0891, 0.8752], ["O", 0.7982, 0.6915, 0.5725], ["Al", 0.5122, 0.1471, 0.9157], ["Al", 0.259, 0.747, 0.5649], ["Ti", 0.6771, 0.9336, 0.8886], ["O", 0.7949, 0.9604, 0.7479], ["Al", 0.9084, 0.3376, 0.7427], ["O", 0.5341, 0.2079, 0.7571], ["O", 0.4868, 0.3039, 0.9082], ["O", 0.3766, 0.4085, 0.8462], ["O", 0.4966, 0.4728, 0.5121], ["O", 0.6178, 0.8344, 0.5587], ["Al", 0.0924, 0.1629, 0.5438], ["Ti", 0.4088, 0.5402, 0.5633], ["O", 0.9388, 0.4315, 0.4868], ["O", 0.1528, 0.6163, 0.8918], ["O", 0.2841, 0.7563, 0.5084], ["O", 0.631, 0.2989, 0.8374], ["O", 0.1306, 0.7949, 0.5883], ["O", 0.2556, 0.8098, 0.9035], ["Ti", 0.3541, 0.271, 0.5466], ["O", 0.3179, 0.0342, 0.6474], ["Al", 0.8504, 0.4902, 0.8258], ["Al", 0.3479, 0.354, 0.9287], ["O", 0.2443, 0.2797, 0.7793], ["O", 0.0324, 0.7962, 0.7804], ["Ti", 0.9267, 0.7831, 0.8233], ["O", 0.0846, 0.9702, 0.654], ["Al", 0.7963, 0.2639, 0.8371], ["O", 0.1144, 0.6106, 0.474], ["O", 0.5052, 0.8811, 0.6604], ["O", 0.3902, 0.0085, 0.7361], ["Ti", 0.708, 0.8856, 0.7848], ["Ti", 0.0924, 0.1909, 0.77], ["Al", 0.6967, 0.4805, 0.6933], ["O", 0.5816, 0.5398, 0.8847], ["O", 0.416, 0.6876, 0.5822], ["O", 0.939, 0.5428, 0.9321], ["O", 0.7204, 0.0474, 0.5479], ["O", 0.5632, 0.1533, 0.6683], ["O", 0.2089, 0.9629, 0.9525], ["O", 0.7121, 0.5262, 0.8046], ["O", 0.1812, 0.0975, 0.7366], ["O", 0.8838, 0.3581, 0.7984], ["O", 0.7477, 0.1512, 0.7991], ["Ti", 0.2016, 0.9874, 0.6894], ["Ti", 0.4545, 0.8966, 0.7673], ["O", 0.5795, 0.8162, 0.7422], ["O", 0.3404, 0.1253, 0.5607], ["Ti", 0.5697, 0.1489, 0.8127], ["O", 0.5121, 0.8845, 0.8946], ["O", 0.806, 0.8157, 0.4952], ["O", 0.4954, 0.0245, 0.5067], ["O", 0.7562, 0.5192, 0.6437], ["Al", 0.57, 0.0859, 0.5506], ["O", 0.3292, 0.3006, 0.4897], ["O", 0.817, 0.4045, 0.8713], ["O", 0.0321, 0.7815, 0.9467], ["O", 0.9762, 0.2974, 0.9499], ["O", 0.3889, 0.6539, 0.8621], ["O", 0.1085, 0.62, 0.7202], ["O", 0.9003, 0.9129, 0.5839], ["O", 0.7292, 0.982, 0.9393], ["O", 0.1521, 0.4463, 0.645], ["O", 0.2091, 0.6255, 0.8011], ["O", 0.312, 0.5051, 0.9393], ["Al", 0.1098, 0.573, 0.84], ["O", 0.8859, 0.1789, 0.8701], ["O", 0.5638, 0.154, 0.9687], ["O", 0.3684, 0.2449, 0.7073], ["O", 0.0625, 0.364, 0.7358], ["O", 0.2452, 0.2622, 0.9016], ["O", 0.4708, 0.5736, 0.7739], ["Al", 0.602, 0.3905, 0.5487], ["Al", 0.2113, 0.1162, 0.9254], ["Ti", 0.5605, 0.7365, 0.6844], ["O", 0.5664, 0.9755, 0.8006], ["Ti", 0.8971, 0.3807, 0.539], ["O", 0.7506, 0.4124, 0.9625], ["O", 0.208, 0.8449, 0.7139], ["O", 0.9471, 0.2184, 0.5531], ["O", 0.9554, 0.6071, 0.8308], ["Al", 0.304, 0.6515, 0.9086], ["O", 0.6355, 0.6332, 0.4761], ["Ti", 0.8737, 0.4028, 0.9269], ["O", 0.7813, 0.251, 0.5019], ["O", 0.3493, 0.3983, 0.5854], ["Ti", 0.5576, 0.7023, 0.8817]]}, "definitions": "The barrier for holes is the channel's valence edge less the insulator's, and that for electrons is the insulator's conduction edge less the channel's. By our own rule, the glass's valence edge passes over one filled level for every 20 anions, which in oxides usually puts it 0.2 to 0.7 eV under the highest, and with nitrogen can put it further. Its conduction edge passes over up to as many empty levels that are spread over fewer than ten atoms.", "run_times": ["r²SCAN and HSE06 on the channel's crystal in our DFT code (8 atoms): 44 s on 16 vCPUs (Intel Xeon).", "melt, quench and vibrations of the glass with PET-MAD, 6 runs (110 atoms): 818 to 1,363 s each on 4 vCPUs (Intel Xeon).", "r²SCAN relaxation of the glass in our DFT code, 6 runs (110 atoms): 114 to 442 s each on 16 vCPUs (AMD EPYC, Intel Xeon).", "levels of the glass in our DFT code, once with HSE06 and twice with dielectric-dependent PBE0, 6 runs (110 atoms): 258 to 387 s each on 16 vCPUs (AMD EPYC, Intel Xeon).", "melt and quench of the insulator on the channel with PET-MAD, 10 runs (236 atoms): 749 to 1,516 s each on 16 vCPUs (AMD EPYC, Intel Xeon).", "r²SCAN relaxation of the stack in our DFT code, 10 runs (236 atoms): 211 to 772 s each on 16 vCPUs (AMD EPYC, Intel Xeon)."]}